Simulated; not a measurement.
{"formula": "SrTi(PO4)2", "space_group": "C2/c", "property": "vacancy", "of": {"defect": "Ti vacancy", "charge": 0}, "method": {"name": "r²SCAN supercell, relaxed in a fixed cell", "program": "dft", "known_error": "In 25 pure metals the vacancy's energy was 0.3 eV from the measured one on average and up to 1.1 eV off, and five vacancies other than O's in compounds with a gap were 0.2 to 1.1 eV too low; no alloy or metallic compound was checked, and of magnetic compounds only two oxides, whose O vacancies were 0.3 and 0.9 eV too high."}, "notes": ["It is in a supercell of 120 atoms that repeats every 11.3 Å.", "In the compound the chemical potential of Ti is at most its element's, and wherever it is lower, the vacancy costs less by as much.", "Only the neutral defect was calculated, though in a crystal with a gap a charged one may cost less.", "The remaining notes are on the crystal's structure and ground state.", "In a wide-gap oxide of Ti, V, Nb, Ta, Mo or W, the gap in r²SCAN is typically 0 to 15% below the measured edge of absorption, by our tests."], "caution": "Some of these results are doubtful; see the notes after them.", "values": {"formation_energy_with_its_atom_put_in_its_element_eV": 16.6, "the_same_with_no_atom_moved_eV": 18.09, "element_as": "ω-Ti (space group P6/mmm, lower in r²SCAN than its usual form)", "change_of_net_moment_muB": 2.0}, "structure": {"cell": {"a": 16.503, "b": 5.186, "c": 8.154, "beta": 116.66}, "sites": [["Sr", "4e", 0, 0.6839, 0.25], ["Ti", "4c", 0.25, 0.25, 0], ["P", "8f", 0.1422, 0.2375, 0.256], ["O", "8f", 0.0483, 0.2825, 0.1036], ["O", "8f", 0.1455, 0.0227, 0.8525], ["O", "8f", 0.1653, 0.4591, 0.3986], ["O", "8f", 0.2164, 0.2307, 0.1917]], "relaxed_in": "r²SCAN", "starting_structure": "a measured one from the Crystallography Open Database"}, "ground_state": {"method": "r²SCAN", "program": "dft", "energy_above_hull_meV_per_atom": 0, "magnetic_order": "none"}, "notes_on_the_results": {"notes": ["Those differ slightly, which adds to the error of any difference between the runs, and can by itself fail a check.", "Relaxing moves the nearest atoms: 6 O by between 0.53 Å inwards and 0.78 Å outwards. That counts only the distance from the site, and the whole move is up to 1.38 Å. The distances that shorten by 0.4 Å or more, to under 3.6 Å, are 1 O–Sr from 3.54 to 2.49 Å, 1 O–O from 2.88 to 1.46 Å, 1 O–Sr from 3.54 to 2.96 Å, 1 O–Sr from 3.79 to 3.25 Å, 1 O–P from 3.32 to 2.56 Å, 1 O–P from 3.82 to 2.59 Å and 6 more, which may include new bonds. Further out, 2 O move by 0.7 to 1.4 Å.", "The crystal's gap in r²SCAN is 3.22 eV, and the vacancy leaves 6.0 electrons in it, about 0.5 eV above the valence band, and 2.0 empty states in it, about 1.3 eV above the valence band. Further filled levels lie up to about 0.2 eV above the valence band.", "Many real oxides, nitrides and halides trap a hole on one or two anions beside a cation's vacancy, and a functional without exact exchange tends to spread it. So such a vacancy's empty levels may lie much deeper in the gap, and nothing here shows that it is a shallow acceptor.", "A learned potential (PET-OMat) gave DFT its first guess. It also pushed the atoms around this vacancy to look for other minima, and the lowest that it reached in that way led DFT to the form that counts. Such a search can miss a still lower one. Nine further starting structures for DFT had a new bond or two between the vacancy's anions, or one anion moved into the empty site. Those gave no clearly lower form. Also relaxed: the same site from its first guess, 0.15 eV higher (its largest move is O's 1.00 Å, its shortest new contact is O–O at 1.50 Å and its highest filled level lies about 0.5 eV above the valence band); the same site from a starting structure with bonded anions, 0.28 eV higher (its largest move is O's 0.89 Å, its shortest new contact is O–O at 1.49 Å and its highest filled level lies about 0.6 eV above the valence band); the same site from a starting structure with bonded anions, 0.41 eV higher (its largest move is O's 1.44 Å, its shortest new contact is O–O at 1.48 Å and its highest filled level lies about 0.6 eV above the valence band); the same site from a starting structure with bonded anions, 0.96 eV higher; the same site from a starting structure with an anion in the empty site, 1.25 eV higher; the same site from a starting structure with an anion in the empty site, 1.53 eV higher."]}, "run_times": {"this_property": ["The learned potential PET-OMat, relaxations of a supercell with a vacancy (119 atoms, 1 defect position): 4.3 min on 16 vCPUs (AMD EPYC).", "r²SCAN relaxation in a fixed cell, 19 runs (6 k-points): from 2.3 min (119 atoms, 8 steps) to 21 min (119 atoms, spin-polarised, 19 steps) on 16 vCPUs (Intel Xeon), summing to 1.8 h.", "r²SCAN single point, 28 runs: from 16 s (24 atoms, 60 k-points) to 4.2 min (119 atoms, 6 k-points, spin-polarised) on 16 vCPUs (Intel Xeon), summing to 54 min.", "r²SCAN single point (24 atoms, 30 k-points): 19 s on 4 vCPUs (Intel Xeon).", "r²SCAN single point, 9 runs (119 atoms, 6 k-points, spin-polarised): 5.0 to 7.2 min each on 16 vCPUs (Intel Xeon), summing to 53 min.", "Together these used 58 vCPU-hours.", "Its runs, timed or not, include those on the perfect crystal, but not any shared ones behind its element's energy."]}}